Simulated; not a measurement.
{"fragment": "HCN", "formula": "CHN", "face": "CoAl(110)", "about": "Part of a network of reactions for the thermal atomic layer deposition of CoAl on itself. The slab was cut from the crystal at rev-vdW-DF2's lattice (a = 2.839 Å), and is 6.2 Å thick, with its lowest 50% of atoms held and Al and Co outermost. It's the face that NiAl and RhAl have lowest in rev-vdW-DF2, and its surface energy is 5% above that of CoAl's own lowest, (210), at the middle of the film's range of chemical potentials. In rev-vdW-DF2's tests of this slab with Cl, CO and an adatom, a finer k-mesh than the energies' moved an energy of adsorption by up to 0.02 eV (0.8%), a wider cell (where the site was the same) by 0.006 eV (0.3%), and more held layers by 0.04 eV (1.9%), where the percentages are of those energies' mean size. The clean slab has no moment in rev-vdW-DF2, but r²SCAN+rVV10 has a magnetic state that is 41 meV an atom lower, which isn't used.", "method": "Plane-wave PAW DFT. rev-vdW-DF2 made the structures and vibrations, from starts that learned potentials proposed, and r²SCAN+rVV10, optB88-vdW and RPBE are single points on those structures. optB88-vdW is close kin to rev-vdW-DF2, so their agreement shows little, and RPBE has no dispersion, so it binds large fragments too weakly. A star marks what is adsorbed. Each fragment is alone in its cell on a clean face, where a film that grows is crowded and rough. Energies are electronic, with no zero-point energy unless they say so. The slab is Al32Co32, with its lowest 32 atoms held, in a cell of 0.91 nm² by 22.5 Å, with a dipole correction. Its k-mesh is 2×2 shifted for structures and 3×3 shifted for energies, which are extrapolated from a Gaussian smearing of 0.2 eV. Each energy had a search for lower electronic states. rev-vdW-DF2's also tested for a magnet, and the other methods have spin only where it found one. Free molecules and solids were relaxed in rev-vdW-DF2 too, in cells and meshes of their own, and each method has one cutoff for them and the slab. Atoms count as bonded within 1.22 times the sum of their covalent radii plus 0.1 Å, and hollows of different stacking aren't told apart. Wavenumbers are with the slab held still, so by the reduced mass the stretch of a bond to one of its atoms is too low, by up to about half where that atom is much the lighter.", "search": "The learned potential PET-MAD relaxed 40 starts, which were made by docking it at random sites. It then tried 16 changes to the lowest. Another learned potential relaxed 96 more starts. DFT relaxed 2 of the proposed structures.", "known_errors": ["Against 9 binding energies of H, O and small molecules on Ru, Rh and Ir, derived from measurements, the mean absolute error was 0.33 eV (29% of the mean size) in rev-vdW-DF2, 0.49 (43%) in r²SCAN+rVV10, 0.33 (29%) in optB88-vdW and 0.29 (25%) in RPBE. In rev-vdW-DF2, all of them were too strong. RPBE's error is mostly that of NH₃ and two alkanes, which it binds too weakly or not at all. In rev-vdW-DF2, 7 differences between them of over 0.2 eV (0.61 on average) were 25% off, and 100% had the right sign. So rev-vdW-DF2 missed our pass mark (0.2 eV and 25%, with differences under 50% off and 85% right in sign). Trends between faces are barely tested. No measured case had a halogen, a precursor or a large ligand, or was on Mo or a compound.", "A random 75 early fragments were searched again, about three times as hard and from another seed. In rev-vdW-DF2 that found a state over 0.1 eV lower (3% of a mean formation energy) in 6 of them, by at most 0.8 eV. The larger ones among them had had about 50 to 65 starts on PET-MAD, where later ones have 112."], "adsorption_energy_eV": {"reaction": "HCN(g) → HCN*", "rev-vdW-DF2": -2.29, "r²SCAN+rVV10": -2.67, "optB88-vdW": -2.17, "RPBE": -1.47, "range": "1.20 eV, 56% of their mean size (0.50 eV without RPBE)", "signs": "agree"}, "formation_energy_eV": {"reaction": "CH4(g) + NH3(g) → HCN* + 3 H2(g)", "rev-vdW-DF2": 0.92, "r²SCAN+rVV10": 0.92, "optB88-vdW": 0.93, "RPBE": 1.73, "range": "0.81 eV, 72% of their mean size (0.01 eV without RPBE)", "signs": "agree"}, "desorption": {"about": "Whole, by detailed balance with an ideal gas, assuming that every collision sticks with no barrier, on 15 sites a nm². It may react sooner. The adsorbate's atoms vibrate harmonically on a rigid slab, with imaginary modes and those under 50 cm⁻¹ raised to that, which understates the entropy of what is loosely bound.", "°C": [200, 300, 400], "rev-vdW-DF2_zero_point_change_on_adsorbing_eV": 0.07, "free_energy_of_adsorption_at_10_Pa_eV": {"rev-vdW-DF2": [-1.03, -0.77, -0.51], "r²SCAN+rVV10": [-1.41, -1.15, -0.89], "optB88-vdW": [-0.91, -0.65, -0.39], "RPBE": [-0.21, 0.05, 0.3]}, "log10_rate_constant_per_s": {"rev-vdW-DF2": [-6.8, -2.6, 0.3], "r²SCAN+rVV10": [-10.8, -5.9, -2.6], "optB88-vdW": [-5.5, -1.6, 1.2], "RPBE": [1.9, 4.6, 6.4], "range": [12.7, 10.5, 9.0], "range_without_RPBE": [5.3, 4.3, 3.8]}}, "in_rev-vdW-DF2": {"bonded": "C to 1 Al and 2 Co; N to 1 Al and 2 Co", "bonds_to_the_slab_Å": {"C1–Co(s)": [2.02, 2.02], "C1–Al(s)": [2.18], "N3–Al(s)": [1.86], "N3–Co(s)": [1.99, 1.99]}, "own_bonds_Å": {"C1–H2": 1.1, "C1–N3": 1.31}, "bader_charge_e": -1.38, "bader_charges_e": {"C1": -0.04, "H2": 0.1, "N3": -1.43}, "work_function_eV": {"clean": 5.0, "with_it": 4.74}, "d_band_centre_of_the_bonded_atoms_when_clean_eV": -0.72, "largest_move_of_a_slab_atom_Å": 0.25, "wavenumbers_cm-1": "259 314 356 411 483 734 1050 1385 2980", "poses_and_their_eV_above_it_on_the_structures_mesh": [["C to 1 Al and 2 Co; N to 1 Al and 2 Co", 0.0], ["C to 1 Co; N to 1 Al and 2 Co", 0.64]], "structure_Å": "C1 0.00 0.00 1.36; H2 -0.38 0.27 2.35; N3 1.06 -0.75 1.16; Al(s) -1.35 0.95 -0.07; Co(s) -0.35 -1.33 -0.12; Co(s) 1.13 0.77 -0.12; Al(s) 2.27 -1.60 0.03"}, "run_times": ["a search for a fragment's poses with the learned potential PET-MAD (67 atoms): 113 s on 16 vCPUs (AMD EPYC).", "relaxations with a learned potential, and not DFT (67 atoms): 16 s on one shared H100.", "rev-vdW-DF2 relaxation of a slab, 3 runs (64 to 67 atoms): 17 to 82 s each on 16 vCPUs (AMD EPYC).", "rev-vdW-DF2 single point on a slab, with a search for lower electronic states, 3 runs (64 to 67 atoms): 11 to 306 s each on 16 vCPUs (AMD EPYC).", "r²SCAN+rVV10 single point on a slab, with a search for lower electronic states, 2 runs (64 to 67 atoms): 62 to 116 s each on 16 vCPUs (AMD EPYC).", "optB88-vdW single point on a slab, with a search for lower electronic states, 2 runs (64 to 67 atoms): 23 to 41 s each on 16 vCPUs (AMD EPYC).", "RPBE single point on a slab, with a search for lower electronic states, 2 runs (64 to 67 atoms): 15 to 21 s each on 16 vCPUs (AMD EPYC).", "rev-vdW-DF2 force constants of an adsorbate by finite differences in the DFT code (67 atoms): 185 s on 16 vCPUs (AMD EPYC)."]}